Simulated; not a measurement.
{"material": "amorphous SiO₂/largely crystalline HfO₂ with an oxide layer of 50% Na and 50% Zr", "family": "dipole layers between amorphous silica and largely crystalline hafnia", "design": {"dopant": "Zr", "codopant": "Na", "share": 50}, "added_cations_1e14_per_cm2": {"Na": 3.63, "Zr": 3.63}, "method": "Learned potentials made this structure. NEP89 quenched the two films, and PET-MAD relaxed them, and then, with every mass set to 25 u, melted the middle of the stack at 5000 K, held it at 3200 K for 4.5 ps, cooled it to 1400 K in 9 ps and then to 100 K, and relaxed it. r²SCAN at 500 eV (PAW, Γ point, dipole correction) then relaxed it for up to 12 steps, towards 0.12 eV/Å. Atoms tagged 0 stayed where the potentials put them, and those tagged 2 moved as one body. The undoped stacks' and crystalline oxides' values were calculated beforehand in the DFT code, with the same PAW files. A threshold shift is the vacuum step of a blank, which is the same stack with a layer of HfO₂, less this stack's.", "check_against_measurements": "This method missed its check: for six elements, differences between mean shifts were 0.32 V off, where 0.25 was allowed and predicting no change gives 0.44. That supports a large change's direction, and not its size. The other quantities are unchecked. No measured shift was compared for Na. No measured shift was compared for Zr.", "limits": "There is no silicon channel, gate metal or fixed charge, and the layer was put at the interface by hand. The potentials have no explicit long-range electrostatics. PET-MAD's energies favour large dipoles more than r²SCAN's do, so it probably exaggerates differences between layers. The slab's free faces can set its gap. The melt's height is fixed by an assumed volume for each oxide, which the added thickness mostly repeats.", "note": "This is one small glass. Its step scatters from glass to glass by 0.6 to 1.2 V, depending on the layer, so only the mean of many is a prediction. A state's shares are as the DFT code divides it among the atoms, and another division would give other shares.", "zero_of_the_shifts": "The blank only adds HfO₂ to HfO₂, which should shift nothing, yet its vacuum step lies 0.26 ± 0.05 V from that of the stack with no layer, for an unknown cause. So the zero of these shifts is unsure by about that much, and those from the blank were mostly more negative than the measured ones.", "threshold_shift_of_all_cells_V": {"mean": -0.966, "standard_error": 0.083, "cells": 127, "mean_from_the_stack_with_no_layer": -0.701}, "r2SCAN": {"vacuum_step_hafnia_less_silica_eV": 0.279, "slab_gap_eV": 3.481, "highest_filled_state_shares": {"O": 0.95, "Si": 0.0, "Hf": 0.05, "Zr": 0.0, "Na": 0.0}, "lowest_empty_state_shares": {"O": 0.5, "Si": 0.07, "Hf": 0.05, "Zr": 0.31, "Na": 0.07}, "threshold_shift_V": -1.975, "largest_force_left_eV_per_angstrom": 0.11, "dopants": {"Na": {"effective_coordination_number": 4.1, "oxygen_bond_angstrom": 2.379, "share_of_its_oxygens_on_Si": 0.61, "share_of_its_oxygens_on_Hf": 0.5}, "Zr": {"effective_coordination_number": 5.33, "oxygen_bond_angstrom": 2.08, "share_of_its_oxygens_on_Si": 0.1, "share_of_its_oxygens_on_Hf": 0.86}}, "Si_O_Si_bridges": 45, "oxygens_on_one_Si": 6, "O_O_bonds": 0}, "structure_from_the_learned_potentials": {"cell_angstrom": [10.5, 10.5, 29.0], "elements": "O O O O O Si Si O O O O O O O Si O O Si O O O Si Si Si Si O O Si O O O Si O Si O O O O O O O Si O O O Si O Si O O Si Si O O Si O Si O O Si Si O O O Si O Si O O Si O Si O O O O Hf Hf O Hf Hf O O O O O O O O Hf O O Hf Hf O Hf O Hf Hf O O O Hf O Hf Hf O Hf O Hf O O O O Hf O Hf Hf O Hf O Hf O Hf O O O O O O O O O O O O O O O Hf Hf Hf O O Zr O O O Na Na Zr O O Zr Na Na O O Zr O O O", "tags": "000100001100000111100001011101001111100100100110101111101101001110011110211212212211111222212122211111211222112122121222111211122212112221212112111111111111111111", "positions_angstrom": [[8.595, 2.858, 5.348], [7.49, 2.323, 7.658], [4.572, 2.184, 7.942], [4.584, 8.588, 14.258], [8.938, 7.068, 8.599], [7.246, 3.088, 6.249], [4.482, 1.883, 6.353], [7.182, 4.684, 6.532], [7.43, 3.714, 11.739], [5.347, 10.426, 9.207], [0.291, 10.341, 8.012], [3.583, 8.041, 5.896], [9.866, 8.601, 6.306], [5.073, 6.066, 6.46], [10.054, 2.414, 5.95], [10.074, 4.517, 11.7], [2.08, 5.259, 12.185], [4.714, 1.432, 9.388], [3.265, 0.805, 9.889], [5.875, 2.416, 5.669], [7.478, 7.368, 6.498], [3.532, 6.531, 6.5], [8.811, 2.454, 8.58], [5.076, 9.963, 13.596], [6.568, 6.095, 7.035], [8.79, 3.754, 9.511], [3.719, 8.562, 10.538], [5.397, 2.029, 14.719], [2.935, 6.519, 8.021], [3.366, 4.691, 10.062], [10.207, 0.818, 5.612], [3.209, 9.513, 6.484], [2.002, 7.895, 14.625], [10.07, 8.626, 11.751], [1.529, 1.201, 13.913], [2.822, 2.722, 12.087], [9.001, 1.147, 9.524], [2.65, 5.409, 5.686], [6.499, 6.269, 8.656], [4.814, 4.409, 12.115], [4.184, 0.282, 6.108], [2.167, 3.931, 6.227], [1.018, 5.717, 9.765], [8.343, 9.506, 8.125], [10.048, 2.59, 7.56], [7.684, 6.902, 9.594], [6.021, 2.347, 13.234], [9.527, 10.202, 9.022], [8.181, 5.945, 10.764], [0.786, 3.398, 5.524], [3.25, 4.206, 11.637], [2.942, 1.649, 13.349], [9.958, 9.253, 10.264], [6.193, 9.679, 12.446], [0.695, 5.645, 11.343], [2.064, 4.099, 7.862], [3.817, 9.746, 9.513], [3.817, 2.384, 14.518], [1.741, 9.798, 5.888], [8.622, 4.417, 10.952], [8.673, 8.107, 7.33], [3.147, 9.31, 8.086], [0.214, 7.092, 11.833], [6.28, 7.024, 12.505], [7.014, 8.365, 11.975], [3.262, 2.797, 5.823], [2.335, 5.307, 8.932], [7.022, 8.176, 10.332], [5.445, 2.388, 10.52], [5.922, 3.166, 11.869], [8.584, 8.54, 12.38], [0.245, 10.005, 6.422], [3.781, 2.902, 23.586], [4.879, 2.894, 19.892], [1.884, 4.662, 17.955], [1.34, 2.901, 23.646], [1.1, 10.076, 17.875], [2.489, 4.65, 23.22], [8.989, 8.15, 21.632], [1.164, 9.822, 14.526], [10.401, 6.4, 22.122], [9.03, 9.905, 23.582], [7.683, 7.355, 18.115], [7.115, 4.657, 17.778], [10.052, 9.727, 15.563], [7.499, 9.822, 16.894], [2.362, 6.442, 19.775], [9.029, 2.904, 23.584], [6.588, 2.902, 23.639], [2.488, 1.15, 23.219], [6.269, 1.153, 21.821], [7.558, 7.832, 14.893], [7.735, 4.652, 23.213], [5.845, 2.986, 17.998], [1.34, 9.898, 23.645], [10.402, 2.902, 22.116], [8.992, 1.158, 21.628], [3.301, 4.625, 19.534], [3.399, 1.247, 19.496], [4.849, 9.901, 19.994], [7.651, 5.058, 14.93], [7.587, 9.814, 19.685], [2.488, 8.149, 23.222], [10.045, 0.893, 17.892], [3.54, 8.149, 19.492], [5.151, 6.402, 22.112], [6.265, 4.653, 21.822], [7.736, 8.151, 23.214], [2.321, 7.724, 17.648], [8.914, 1.017, 19.556], [3.741, 1.153, 21.634], [10.206, 6.724, 20.001], [6.589, 6.403, 23.637], [3.782, 9.905, 23.591], [8.933, 8.239, 19.586], [3.74, 8.156, 21.635], [5.869, 6.323, 17.963], [7.738, 1.153, 23.211], [1.017, 1.151, 21.83], [10.404, 9.9, 22.115], [4.605, 4.65, 17.985], [0.74, 6.348, 18.325], [2.288, 2.945, 19.842], [5.151, 2.902, 22.113], [10.094, 2.627, 19.915], [5.013, 6.543, 19.801], [10.168, 9.883, 20.009], [1.015, 4.653, 21.834], [1.342, 6.4, 23.652], [3.784, 6.402, 23.588], [2.37, 9.843, 19.417], [6.59, 9.903, 23.64], [5.039, 6.541, 16.041], [7.288, 1.662, 18.528], [8.986, 4.658, 21.629], [3.738, 4.656, 21.632], [9.03, 6.401, 23.593], [9.921, 4.804, 18.346], [1.017, 8.146, 21.833], [6.138, 10.16, 18.322], [5.15, 9.903, 22.116], [8.837, 4.751, 16.637], [1.999, 1.41, 17.953], [6.267, 8.153, 21.823], [0.599, 3.0, 18.2], [5.628, 0.413, 14.796], [2.388, 9.918, 16.194], [9.914, 3.147, 16.399], [0.618, 6.145, 14.417], [8.632, 1.222, 16.122], [8.742, 8.359, 16.377], [6.074, 2.724, 15.968], [4.895, 8.438, 17.829], [3.464, 8.124, 16.012], [2.765, 8.217, 12.428], [4.883, 6.716, 10.396], [0.62, 9.424, 12.627], [9.925, 6.434, 16.284], [6.378, 6.419, 14.463], [3.774, 0.266, 12.946], [10.218, 8.391, 17.964], [4.769, 1.146, 17.944]]}, "structure_after_r2SCAN": {"cell_angstrom": [10.5, 10.5, 29.0], "elements": "O O O O O Si Si O O O O O O O Si O O Si O O O Si Si Si Si O O Si O O O Si O Si O O O O O O O Si O O O Si O Si O O Si Si O O Si O Si O O Si Si O O O Si O Si O O Si O Si O O O O Hf Hf O Hf Hf O O O O O O O O Hf O O Hf Hf O Hf O Hf Hf O O O Hf O Hf Hf O Hf O Hf O O O O Hf O Hf Hf O Hf O Hf O Hf O O O O O O O O O O O O O O O Hf Hf Hf O O Zr O O O Na Na Zr O O Zr Na Na O O Zr O O O", "tags": "000100001100000111100001011101001111100100100110101111101101001110011110211212212211111222212122211111211222112122121222111211122212112221212112111111111111111111", "positions_angstrom": [[8.595, 2.858, 5.348], [7.49, 2.323, 7.658], [4.572, 2.184, 7.942], [4.433, 8.733, 14.216], [8.938, 7.068, 8.599], [7.246, 3.088, 6.249], [4.482, 1.883, 6.353], [7.182, 4.684, 6.532], [7.43, 3.703, 11.716], [5.325, 10.445, 9.235], [0.291, 10.341, 8.012], [3.583, 8.041, 5.896], [9.866, 8.601, 6.306], [5.073, 6.066, 6.46], [10.054, 2.414, 5.95], [10.058, 4.589, 11.685], [2.088, 5.351, 12.16], [4.697, 1.454, 9.407], [3.235, 0.836, 9.862], [5.875, 2.416, 5.669], [7.478, 7.368, 6.498], [3.532, 6.531, 6.5], [8.811, 2.454, 8.58], [4.968, 10.103, 13.566], [6.568, 6.095, 7.035], [8.792, 3.767, 9.501], [3.665, 8.618, 10.574], [5.227, 2.194, 14.738], [2.935, 6.519, 8.021], [3.38, 4.721, 10.035], [10.207, 0.818, 5.612], [3.209, 9.513, 6.484], [1.786, 8.221, 14.695], [9.978, 8.671, 11.766], [1.398, 1.34, 13.812], [2.742, 2.801, 11.991], [9.0, 1.147, 9.516], [2.65, 5.409, 5.686], [6.499, 6.269, 8.656], [4.792, 4.464, 12.08], [4.184, 0.282, 6.108], [2.167, 3.931, 6.227], [1.022, 5.738, 9.762], [8.343, 9.506, 8.125], [10.048, 2.59, 7.56], [7.662, 6.936, 9.596], [5.97, 2.484, 13.298], [9.527, 10.202, 9.022], [8.118, 5.966, 10.77], [0.786, 3.398, 5.524], [3.233, 4.278, 11.612], [2.826, 1.763, 13.275], [9.94, 9.256, 10.257], [6.118, 9.821, 12.429], [0.686, 5.72, 11.35], [2.064, 4.099, 7.862], [3.79, 9.774, 9.522], [3.663, 2.548, 14.438], [1.741, 9.798, 5.888], [8.609, 4.447, 10.941], [8.673, 8.107, 7.33], [3.147, 9.31, 8.086], [0.2, 7.176, 11.814], [6.119, 7.179, 12.498], [6.901, 8.473, 11.94], [3.262, 2.797, 5.823], [2.335, 5.307, 8.932], [6.96, 8.213, 10.298], [5.419, 2.406, 10.545], [5.9, 3.224, 11.885], [8.476, 8.56, 12.335], [0.245, 10.005, 6.422], [3.247, 3.354, 23.67], [4.367, 3.319, 19.938], [1.432, 5.098, 18.022], [0.805, 3.353, 23.73], [0.604, 10.594, 17.792], [1.955, 5.102, 23.305], [8.455, 8.602, 21.716], [0.882, 10.062, 14.588], [9.866, 6.852, 22.206], [8.496, 10.357, 23.666], [7.309, 7.718, 18.146], [6.669, 5.01, 17.909], [9.84, 10.147, 15.778], [7.13, 10.218, 17.043], [1.88, 6.89, 19.871], [8.495, 3.357, 23.669], [6.054, 3.354, 23.723], [1.954, 1.602, 23.304], [5.735, 1.605, 21.905], [7.315, 8.326, 14.883], [7.201, 5.104, 23.297], [5.358, 3.375, 18.047], [0.805, 10.351, 23.729], [9.868, 3.354, 22.2], [8.457, 1.611, 21.712], [2.829, 5.05, 19.6], [2.908, 1.653, 19.551], [4.327, 10.375, 20.064], [7.2, 5.532, 15.12], [7.088, 10.222, 19.8], [1.954, 8.601, 23.306], [9.556, 1.392, 17.973], [3.074, 8.57, 19.565], [4.616, 6.855, 22.196], [5.73, 5.105, 21.906], [7.201, 8.603, 23.298], [2.028, 7.936, 17.626], [8.426, 1.459, 19.66], [3.207, 1.605, 21.718], [9.71, 7.163, 20.089], [6.054, 6.855, 23.722], [3.248, 10.357, 23.676], [8.489, 8.692, 19.676], [3.206, 8.608, 21.719], [5.471, 6.691, 18.084], [7.204, 1.605, 23.296], [0.483, 1.603, 21.914], [9.87, 10.352, 22.199], [4.151, 5.063, 18.04], [0.292, 6.79, 18.427], [1.79, 3.372, 19.895], [4.617, 3.354, 22.197], [9.586, 3.072, 20.01], [4.54, 6.963, 19.879], [9.656, 10.346, 20.1], [0.481, 5.105, 21.919], [0.807, 6.852, 23.737], [3.25, 6.855, 23.673], [1.876, 10.218, 19.329], [6.055, 10.355, 23.724], [4.743, 6.974, 16.171], [6.769, 2.068, 18.662], [8.452, 5.11, 21.714], [3.203, 5.108, 21.716], [8.496, 6.854, 23.678], [9.48, 5.238, 18.484], [0.483, 8.599, 21.917], [5.688, 10.605, 18.434], [4.616, 10.355, 22.2], [8.41, 5.216, 16.783], [1.544, 1.866, 17.967], [5.732, 8.605, 21.907], [0.133, 3.45, 18.326], [5.434, 0.568, 14.8], [2.072, 10.293, 16.244], [9.485, 3.643, 16.466], [0.593, 6.288, 14.851], [8.16, 1.713, 16.206], [8.378, 8.79, 16.482], [5.8, 2.909, 16.031], [4.497, 8.882, 17.936], [3.199, 8.519, 16.153], [2.61, 8.478, 12.475], [4.845, 6.763, 10.478], [0.399, 9.55, 12.693], [9.564, 6.866, 16.412], [6.043, 6.944, 14.546], [3.689, 0.406, 12.877], [9.852, 8.832, 18.084], [4.278, 1.56, 17.996]]}, "run_times": ["melt and quench of 2 cells with the learned potential PET-MAD, 64 runs (162 atoms): 2,088 to 6,656 s each on 4 vCPUs (AMD EPYC, Intel Xeon).", "r²SCAN relaxation, 127 runs (162 atoms): 109 to 982 s each on 16 vCPUs (AMD EPYC, Intel Xeon).", "HSE06 single point, 4 runs (162 atoms): 477 to 1,001 s each on 16 vCPUs (AMD EPYC, Intel Xeon)."]}